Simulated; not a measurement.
{"formula": "SrO3", "space_group": "Aea2", "property": "band gap", "method": {"name": "HSE06, without phonons or spin–orbit coupling, but for the values that name the coupling", "program": "dft"}, "notes": ["Coordinates of k are in the reciprocal axes of the conventional cell."], "structure": {"cell": {"a": 5.869, "b": 6.527, "c": 5.952}, "sites": [["Sr", "4a", 0, 0, 0], ["O", "4a", 0, 0, 0.4729], ["O", "8b", 0.1201, 0.1431, 0.6168]], "relaxed_in": "r²SCAN", "starting_structure": "a calculated one, made by putting other elements into a structure from the Materials Project or the Crystallography Open Database and relaxing it with the learned potential PET-OMat"}, "values": {"band_gap_eV": 4.48, "gap_type": "direct", "valence_top_at": "zone-boundary point k = (0, 1, 0)", "conduction_bottom_at": "zone-boundary point k = (0, 1, 0)", "least_direct_gap_eV": 4.48, "band_gap_with_spin_orbit_eV": 4.48}, "ground_state": {"method": "r²SCAN", "program": "dft", "energy_above_hull_meV_per_atom": 71, "band_gap_eV": 2.88, "magnetic_order": "none"}, "notes_on_the_results": {"notes": ["Spin–orbit coupling doesn't change the gap in r²SCAN on this structure, and so is taken not to change HSE06's."], "on_the_method": {"known_error": "In our tests on crystals other than halides to which it gave 4 to 6 eV, HSE06 missed 14 measured band gaps by 0.4 eV on average, nearly always too narrow, and 28 edges of absorption by as much, either way."}}, "run_times": {"this_property": ["HSE06 single point (8 atoms, 108 k-points): 20 s on 16 vCPUs (AMD EPYC).", "r²SCAN+SOC single point with band energies (8 atoms, 96 k-points, with a search for the band edges): 17 s on 16 vCPUs (AMD EPYC).", "Together these used 9.9 vCPU-minutes.", "Of these, the runs added for a study of the band edges with spin–orbit coupling used 4.5 vCPU-minutes."]}}